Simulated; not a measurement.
{"formula": "Rb2CeU2Se6", "space_group": "C2/m", "property": "magnetic ordering temperature, exchange couplings and magnons", "method": {"name": "r²SCAN linear response, with a classical Monte Carlo", "program": "The DFT code and UppASD 6.0.2", "known_error": "Our tests had too few crystals with such spins to give its error."}, "notes": ["These values belong to the calculated collinear order, which may well not be the real one, and another order would have others.", "Because of the f moments of Ce and U, none of the figures below is given as a value.", "The spins are turned slightly, with all the electrons free to relax, and the energy is mapped on E = −Σ J e·e over pairs of unit vectors, so a positive J favours parallel spins.", "The response is on a k-mesh of 60 points, with 232 empty bands and a smearing of 0.05 eV.", "The Curie–Weiss temperature is much rougher than an ordering temperature, and can have the wrong sign where couplings compete.", "The remaining notes are on the crystal's structure and ground state.", "r²SCAN leaves the 4f electron of trivalent Ce at the Fermi level, which can make an insulator a metal. A partly filled 4f shell has several states in r²SCAN, and a calculation can end in one that is up to 0.1 eV per atom above the lowest.", "A partly filled 5f shell has several states in r²SCAN, and a calculation can end in one that is up to 0.1 eV per atom above the lowest, with another gap and another ranking of the magnetic orders.", "The ground state's moments on uranium are the spins alone, without the orbital moments that spin–orbit coupling brings. The real moments on uranium, and their order, may be quite different, or they may vanish.", "r²SCAN puts the filled 5f levels of uranium too high and the empty ones too low, so the real gap may be much wider than r²SCAN's.", "r²SCAN+rVV10 can choose the wrong magnetic order, or give one to a crystal that really has none."], "caution": "Some of these results are doubtful; see the notes after them.", "values": {"curie_temperature_K": null}, "structure": {"cell": {"a": 7.432, "b": 12.823, "c": 8.357, "beta": 106.97}, "sites": [["Rb", "4g", 0, 0.1646, 0], ["Ce", "2c", 0, 0, 0.5], ["U", "4h", 0, 0.3339, 0.5], ["Se", "4i", 0.2782, 0, 0.3044], ["Se", "8j", 0.2325, 0.1721, 0.6964]], "relaxed_in": "r²SCAN+rVV10", "starting_structure": "a calculated one from the Alexandria database"}, "ground_state": {"method": "r²SCAN+rVV10", "program": "dft", "energy_above_hull_meV_per_atom": 11, "magnetic_order": "ferromagnetic", "kind_of_order_is_decided_in_this_method": false}, "notes_on_the_results": {"notes": ["In this calculation it is an insulator, with a gap of 0.12 eV. That is judged on a k-mesh, between whose points so narrow a gap may close. Its spins are Ce 1.03 and U 2.49 μB, with what they induce around them. Spin–orbit coupling is left out, and the functional describes the f moments of Ce and U badly, so what follows may be far from the truth.", "The chief couplings in meV, each with the first atom's number of such neighbours: U–U +41.5 (1 at 4.26 Å), +10.5 (2 at 4.29 Å); Ce–U +0.6 (6 at 4.28 Å).", "All of one atom's couplings add up to: Ce +3.45, U +65.1 meV. The model fades them out between 7 and 14 Å, and each sum is of the faded ones, though the chief couplings are given whole.", "In the model this order is stable against every small turn, so no spiral, canting or other order lies lower.", "In a classical Monte Carlo (UppASD) it orders at 63 K, against 246 K in mean field. In one direction its order has next to no stiffness, since its layers or chains are hardly coupled or since couplings cancel, and a lone layer or chain of such spins never quite orders. So the Monte Carlo's figure is only an estimate: the temperature at which the order spreads across the finite sample that was simulated, or across one of its layers. Whether and where the real crystal orders would depend on its anisotropy and on quantum fluctuations, which are left out. The Curie–Weiss temperature is +231 K for these classical spins.", "Magnons, by UppASD's linear spin-wave theory without anisotropy: their band is 103 meV wide, and the stiffness D of ħω = Dq² is 24 meV Å², the geometric mean of three principal values that run from 0.55 to 230. That is an exchange stiffness A of 0.15 pJ/m.", "With the same couplings, quantum spins that all had one S would have mean-field and Curie–Weiss temperatures (S + 1)/S times as large as these classical ones. But the model's moments differ in size, and if the real spins do too, no such factor holds.", "The remaining notes are on the crystal's structure and ground state.", "The magnetic order is undecided, since an order that lay near or below parallel spins in rougher runs has no final run on this structure."]}, "run_times": {"this_property": ["r²SCAN single point (22 atoms, 24 k-points, spin-polarised, light settings): 16 s on 16 vCPUs (AMD EPYC).", "r²SCAN single point with exchange couplings (22 atoms, 60 k-points, spin-polarised): 58 min on 32 vCPUs (Intel Xeon).", "UppASD, classical Heisenberg Monte Carlo temperature scan with the model's ground state and spin waves (6 spins and 270 couplings per cell, supercells of some thousands of spins): 29 s on 16 vCPUs (AMD EPYC).", "Together these used 31 vCPU-hours."]}}